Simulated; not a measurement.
{"formula": "La4IrAsS2", "space_group": "P2/m", "property": "optical response and colour of a metal", "method": {"name": "r²SCAN+rVV10", "program": "dft", "known_error": "In our tests on 21 metals, its reflectance near 633 nm missed the measured one by 4 percentage points in the median, but by 19 to 28 in copper, TiN and AuAl₂, and in an earlier test by 38 in VN."}, "notes": ["The spectrum is that of independent particles, without local fields or spin–orbit coupling. The free electrons' damping isn't calculated, but taken as 0.1 eV. The transitions between bands are smeared by 0.1 eV, and their lifetimes, which would smooth peaks and dips, are left out.", "A reflectance is a flat surface's at normal incidence, and the colour is that of its mirror reflection in daylight. They and ε are means over polarisations. The film is free-standing and has that mean ε, and the sunlight is AM1.5G. The sphere is far smaller than the wavelength, and a value for a range is a mean over photon energy.", "r²SCAN+rVV10 misplaces the f levels of La, so the transitions from or to them are unreliable.", "The lowest plasmon is taken as the first energy at which ε₁ rises through zero with an ε₂ under 2, or under 5 if that zero is sharp. The strongest peak of energy loss can lie far higher. Over 8 eV ε₁ often grazes zero, so the plasmon can be many eV wide, and another zero could have counted. Its energy hasn't been tested against measurement."], "values": {"unscreened_plasma_energy_of_free_electrons_eV": 2.38, "least_unscreened_plasma_energy_over_polarisations_eV": 1.95, "polarisation_of_plasmon_and_onset": "in the direction in which the crystal conducts best", "lowest_plasmon_eV": 11.82, "interband_onset_eV": null, "reflectance_percent": {"450 nm": 36, "550 nm": 33, "633 nm": 30, "650 nm": 29}, "permittivity_at_633_nm": {"ε1": 10, "ε2": 4.4}, "interband_ε2": {"0.5 eV": 26, "0.75 eV": 10, "1 eV": 4.7, "1.25 eV": 3.4, "1.5 eV": 3.9, "2 eV": 4.8, "3 eV": 10, "5 eV": 7.9}, "colour_CIELAB": {"L*": 64, "a*": -2, "b*": -4, "C*": 4}, "sunlight_absorbed_by_an_opaque_piece_percent": 66, "daylight_through_a_10_nm_film_percent": 47, "width_of_hyperbolic_range_eV": 0.06, "absorption_of_a_small_sphere_in_water_um2_per_um3": {"400 to 700 nm": 8.9, "700 to 1350 nm": 8.7}, "mean_interband_ε2_from_800_to_2500_nm": 7.8}, "structure": {"cell": {"a": 7.329, "b": 4.205, "c": 7.368, "beta": 108.13}, "sites": [["La", "2m", 0.2385, 0, 0.7644], ["La", "2n", 0.2463, 0.5, 0.2442], ["Ir", "1a", 0, 0, 0], ["As", "1f", 0, 0.5, 0.5], ["S", "1e", 0.5, 0.5, 0], ["S", "1g", 0.5, 0, 0.5]], "relaxed_in": "r²SCAN+rVV10", "starting_structure": "a calculated one from the Alexandria database"}, "ground_state": {"method": "r²SCAN+rVV10", "program": "dft", "energy_above_hull_meV_per_atom": 64, "magnetic_order": "none"}, "notes_on_the_results": {"notes": ["The free electrons' plasma energy is 2.38 eV (2.8 along b, 2.3 at 47° from a and 1.9 at 29° from c). The plasmon is given for light polarised in the direction in which the crystal conducts best. That polarisation's ε₁ first rises through zero at 1.19 eV, but with an ε₂ of 5.4 that is too damped to count as a plasmon. The lowest zero that is sharp, or has little loss, is the plasmon at 11.82 eV.", "Up to 8 eV, the mean ε₂ of the transitions between bands has a local peak of 11 at 4.2 eV. For light polarised in the direction in which the crystal conducts best, the ε₂ of the transitions between bands is already over 1 at 0.3 eV, the lowest energy that is looked at, so no onset is given. A clear window, in which it stays under 1 just above the plasmon, is looked for only where the plasmon lies under 5 eV.", "At 633 nm, depending on the polarisation, the reflectance runs from 27 to 32%, a contrast of 4 points by the unrounded values.", "Between 0.5 and 5 eV, a small sphere of it in water absorbs with its most prominent peak at 1.04 eV, where its cross-section for each volume is 18 μm² per μm³ and ε is −2.9 + 3.3i for the polarisation that absorbs most. By 5 eV that cross-section has risen further, to 47. The sphere's plasmon needs ε₁ near −3.5 and a small ε₂.", "From 0.96 eV to 1.02 eV the crystal is hyperbolic: ε₁ is negative for one polarisation and positive for another, and in both larger in size than ε₂. The loss matters least at 1.00 eV, where ε is −4.3 + 3.7i at 49° from a and 5.6 + 4.8i at 31° from c. Its lower end is set by the positive ε₁, and just beyond it ε is 5.0 + 5.0i at 31° from c. Its upper end is set by the negative ε₁, and just beyond it ε is −3.3 + 3.4i at 48° from a."]}, "run_times": {"this_property": ["r²SCAN+rVV10 single point with independent-particle optics (8 atoms, 250 k-points, 158 bands, k·p interpolation between the k-points): 42 s on 16 vCPUs (AMD EPYC)."]}}